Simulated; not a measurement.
{"formula": "Ca2Ni3PtSi4", "space_group": "P-4m2", "property": "orbital make-up of the electronic states", "method": {"name": "r²SCAN, with Löwdin's projections of the states", "program": "our DFT code", "known_error": "In our tests on 61 crystals, our DFT code and VASP agreed within 0.05 eV on a centre and 1 point on a share nine times in ten, but another choice of orbitals often changes a share by 10 to 60% of itself, and typically moves a centre by 0.1 eV, or by 0.3 for an early metal's d and 0.7 for a metal's p."}, "notes": ["Our DFT code projects the states on free atoms' orbitals, made orthogonal by Löwdin's method, and our own script averages over energy, so counts and shares are approximate.", "A shell's centre is the mean energy of the middle 80% of its filled states, over all its element's atoms, and its marks are the means around their 10% and 90% points. Its count includes its share of the bonds, so a formally empty shell has one too.", "Energies are from the Fermi level, and states are counted down to −12 eV, or −17 for Si 3p. A shell may have gaps between its marks, so its centre is a mean and needn't be a level. Weight in a distant band can pull a mark far out, and the centre too.", "Densities of states are of both spins, and are converged to about 5%, except beside narrow peaks and in dips. Those at the Fermi level are averaged over about 0.1 eV, so beside a steep edge they take in its tail.", "The rest of the states lies in shells that aren't named, such as most elements' outer s, or in no orbital, as between the atoms. Most metals' empty p shells aren't projected on, so their neighbours' counts and shares take in part of that weight.", "The empty d shell of Ca is projected on for the shares, and not for the counts.", "The d shell of Ca is wide enough to take in part of the neighbours' states, so its weight at the Fermi level can be too high.", "These states are calculated without spin–orbit coupling, which would split Pt 5d."], "values": {"filled_shells": {"Ni 3d": {"electrons_per_atom": 8.9, "centre_eV": -2.32, "lower_mark_eV": -3.8, "upper_mark_eV": -1.1}, "Pt 5d": {"electrons_per_atom": 9.0, "centre_eV": -4.62, "lower_mark_eV": -6.5, "upper_mark_eV": -2.2}, "Si 3p": {"electrons_per_atom": 3.2, "centre_eV": -3.59, "lower_mark_eV": -6.8, "upper_mark_eV": -0.6}}, "states_at_the_fermi_level_per_eV_per_atom": 0.47, "mean_states_per_eV_per_atom_in_ranges_from_the_fermi_level": {"−1.5 to 0 eV": 0.55, "−0.3 to 0 eV": 0.55, "0 to 0.3 eV": 0.43, "0 to 1.5 eV": 0.36}, "shares_at_the_fermi_level_percent": {"Ni 3d": 33, "Si 3p": 33, "Ca 3d": 14, "Pt 5d": 9, "the rest": 11}, "states_at_the_fermi_level_per_eV_per_atom_of_its_element": {"Ca 3d": 0.34, "Ni 3d": 0.52, "Pt 5d": 0.41, "Si 3p": 0.38}}, "structure": {"cell": {"a": 3.973, "c": 9.766}, "sites": [["Ca", "2g", 0, 0.5, 0.2583], ["Ni", "1a", 0, 0, 0], ["Ni", "2g", 0, 0.5, 0.624], ["Pt", "1b", 0.5, 0.5, 0], ["Si", "1c", 0.5, 0.5, 0.5], ["Si", "1d", 0, 0, 0.5], ["Si", "2g", 0, 0.5, 0.8621]], "relaxed_in": "r²SCAN", "starting_structure": "a calculated one from the Alexandria database"}, "ground_state": {"method": "r²SCAN", "program": "our DFT code", "energy_above_hull_meV_per_atom": 12, "magnetic_order": "none"}, "notes_on_the_results": {"notes": ["Within 1.5 eV of the Fermi level the density of states, per eV and atom and averaged over about 0.1 eV, is highest (0.64) at the lower end of that range. Within 1.5 eV of the Fermi level it is lowest (0.29) at +1.25 eV."]}, "run_times": {"this_property": ["Our DFT code, r²SCAN single point with density of states, 2 runs (10 atoms, 324 k-points, 2,023-point k-mesh for the density of states): 27 to 29 s each on 16 vCPUs (AMD EPYC).", "Of these, the runs added for the analysis of the shells (methods run: r²SCAN) used 7.7 vCPU-minutes.", "Of these, the runs added for the analysis of the Fermi level (methods run: r²SCAN) used 7.2 vCPU-minutes.", "A calculation may also rest on runs that weren't added for it."]}}